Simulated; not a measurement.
{"material": "amorphous Si₈₆Ca₈B₆ oxynitride with 35% N", "nominal_atomic_percent": {"B": 2.3, "Ca": 3.07, "N": 21.58, "O": 40.08, "Si": 32.97}, "how_its_cells_were_made": "The learned potential PET-MAD-S 1.6 cooled 6 melts of about 100 atoms (starting temperature 4000 to 4500 K) at 110 to 120 K/ps, with its pressure corrected to DFT's, to 45% of their starting temperature, and then to 300 K in a few ps. VASP, in r²SCAN+rVV10 without spin, then relaxed each glass's atoms and volume at 0 K. Springs kept the hot anions from pairing. So fast a quench leaves more disorder than a real glass has, and the composition may really crystallise or unmix.", "cell": "Number 2 of 6. One cell's values scatter about the glass's.", "atoms_in_the_cell": {"B": 3, "Ca": 3, "N": 21, "O": 40, "Si": 32}, "structure": {"method": "A learned potential's quench, last relaxed in r²SCAN+rVV10 by our DFT code.", "cubic_cell_side_angstrom": 10.772, "positions_angstrom": {"B": [[4.91, 5.89, 9.03], [8.92, 3.59, 10.71], [1.52, 8.11, 4.47]], "Ca": [[7.41, 7.83, 8.33], [7.37, 7.47, 4.6], [3.81, 9.57, 4.07]], "N": [[0.02, 6.39, 9.99], [7.74, 3.65, 7.33], [2.18, 2.62, 10.58], [10.51, 10.21, 2.88], [0.82, 1.7, 1.69], [8.52, 7.8, 10.43], [10.35, 3.64, 10.75], [3.92, 2.78, 2.0], [2.58, 0.87, 3.16], [1.95, 4.64, 3.2], [6.62, 6.66, 1.54], [5.18, 0.76, 3.96], [0.28, 1.11, 4.84], [10.51, 0.98, 9.87], [7.8, 10.51, 4.13], [8.76, 8.44, 2.42], [0.82, 7.58, 3.31], [0.58, 0.29, 7.22], [1.54, 9.39, 5.02], [8.46, 4.89, 0.39], [6.37, 9.13, 0.74]], "O": [[10.37, 2.87, 6.9], [7.13, 9.12, 6.45], [1.84, 10.07, 9.47], [10.36, 9.09, 8.96], [2.83, 5.0, 0.69], [2.49, 7.23, 5.04], [4.81, 2.95, 10.07], [8.21, 2.5, 10.28], [6.33, 4.57, 5.33], [7.29, 1.05, 6.01], [7.66, 6.36, 6.59], [5.74, 5.51, 7.99], [5.33, 7.82, 3.7], [4.34, 3.14, 7.41], [3.81, 5.19, 9.28], [1.48, 4.48, 8.93], [3.76, 0.89, 8.77], [7.32, 2.53, 3.86], [2.09, 2.43, 6.52], [9.93, 5.22, 7.7], [8.99, 4.22, 5.15], [5.36, 7.08, 9.67], [0.44, 5.67, 4.99], [6.27, 3.81, 1.29], [7.76, 10.77, 9.96], [4.52, 5.45, 2.65], [0.21, 8.53, 0.76], [5.87, 1.15, 0.8], [3.27, 0.37, 0.65], [1.26, 6.6, 7.38], [2.88, 4.94, 6.2], [7.72, 5.01, 3.11], [8.12, 0.3, 1.66], [9.58, 9.67, 5.87], [4.16, 7.72, 1.28], [3.91, 2.98, 4.76], [4.28, 9.36, 9.85], [8.67, 1.18, 7.99], [6.16, 1.6, 8.29], [10.49, 5.69, 2.02]], "Si": [[0.79, 5.79, 3.31], [8.85, 1.15, 9.6], [1.76, 6.06, 5.9], [10.18, 5.3, 0.47], [7.42, 2.0, 7.41], [10.15, 8.01, 10.21], [8.06, 10.2, 5.78], [6.79, 5.05, 6.85], [0.82, 0.82, 3.2], [0.44, 10.51, 8.83], [2.54, 1.67, 1.39], [7.68, 7.97, 1.07], [7.25, 5.08, 1.53], [3.22, 4.56, 2.21], [4.7, 2.16, 8.64], [8.8, 10.15, 2.81], [2.64, 4.24, 10.05], [9.34, 4.07, 6.74], [10.59, 8.57, 2.33], [3.27, 10.61, 9.9], [3.3, 3.41, 6.18], [5.12, 6.92, 2.38], [5.28, 2.65, 0.84], [0.52, 2.23, 0.07], [0.5, 5.69, 8.5], [0.34, 10.3, 5.67], [3.92, 1.82, 3.62], [7.58, 4.04, 4.38], [0.65, 1.79, 6.37], [5.02, 8.29, 0.02], [6.74, 1.08, 4.29], [6.95, 10.73, 0.59]]}}, "density": {"method": "The volume that VASP's r²SCAN+rVV10 gave after the learned potential's quench.", "known_error": "It was 4% from the measured density (root mean square) in 45 oxide glasses and dense films.", "g_per_cm3": 2.64}, "thermal_conductivity": {"method": "Calculated by the harmonic theory of Allen and Feldman, in r²SCAN+rVV10 without spin, by our plane-wave PAW DFT code. That relaxed the cell's atoms again at its volume, to 0.003 eV/Å, and found its force constants by perturbation theory, at 500 eV and Γ. They were interpolated to 4×4×4 wavevectors, with the long-ranged forces of the Born charges. A mode's diffusivity sums its couplings to the others by the heat flux, and we gave that sum's delta function a Gaussian's standard deviation of 1.6 meV, which is four spacings of the lower half of the modes. The modes have Bose–Einstein statistics, and the structure is frozen at every temperature. Anharmonicity, the long free paths of sound waves, any electrons' heat and a film's interfaces are left out.", "known_error": "It usually reads low, and it failed its check on films. For about 55 bulk oxide glasses at room temperature, it gave a median 0.8 of the measured value, and 0.65 to 1.1 for eight in ten. About a quarter of those were measured as diffusivities, which we multiplied by our own heat capacities. For 19 oxide and nitride films the median was 0.8 too, but that range was 0.5 to 1.6, and it predicted the changes between one laboratory's films no better than assuming none. In–Zn and In–Ga–Zn oxides read 0.45 to 0.75, and no oxide of Hf or Zr could be checked. Other temperatures are nearly unchecked, and the cold values can be much lower still, as Si₃N₄'s was at 100 K.", "at_300_k_w_per_m_k": 1.02, "along_x_y_and_z_at_300_k_w_per_m_k": [1.0, 1.02, 1.03], "by_temperature_w_per_m_k": {"100 K": 0.436, "150 K": 0.651, "200 K": 0.809, "250 K": 0.927, "300 K": 1.02, "400 K": 1.14, "500 K": 1.21, "600 K": 1.26}}, "dielectric_response": {"method": "Perturbation theory in r²SCAN+rVV10 by our DFT code, on a shifted 2×2×2 mesh, with the ions' part from the harmonic modes at Γ. One soft mode can dominate that part in a cell.", "known_error": "These weren't themselves checked against measurements. In 356 oxide cells both constants were a median 2% above those of a method in VASP, whose static constant erred by about 25% against measured oxides. That one was 1.6 to 1.8 times too high for five of nine films with much La or Zr, and only 0.4 to 0.6 of the four highest measured constants, those of Nb₂O₅, SrTa₂O₆, LaLuO₃ and a bismuth borate.", "electronic_dielectric_constant": 2.86, "static_dielectric_constant": 6.52, "mean_born_charges_e": {"B": 2.13, "Ca": 2.42, "N": -2.16, "O": -1.81, "Si": 3.24}}, "run_times": ["r²SCAN+rVV10 relaxation, perturbation theory with a field and Allen–Feldman sums in our DFT code (99 atoms): 300 s on 16 vCPUs (AMD EPYC)."]}